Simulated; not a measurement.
{"formula": "AmMo(PO4)2", "space_group": "C2/m", "property": "effective masses", "method": {"name": "r²SCAN+U without spin–orbit coupling or phonons, as the bare bands' conductivity masses, averaged over each edge's carriers at 300 K", "program": "The DFT code and BoltzTraP2 26.3.1"}, "notes": ["A carrier's mass is the harmonic mean over directions.", "The distance to the next band is the least at one k-point, among the states within 0.1 eV of the edge.", "The masses are averaged over magnetic domains.", "The moments are held in their order, which a real crystal may have lost at 300 K. Another order, even of nearly the same energy, can halve or double a heavy mass.", "Values are capped at 50 mₑ. A heavier mass is only rough, and the interpolation's noise can make it far too light.", "These masses can depend strongly on the U, and with the same U two codes differed by a quarter in one of our tests. Real carriers in such a crystal may hop as small polarons, which are left out.", "In reality an actinide's 5f bands are much changed by spin–orbit coupling and by correlation, which are left out, so the figures for any edge that is made of them are only a rough guide.", "The remaining notes are on the crystal's structure and ground state.", "Nearly all the compounds of Am from which the hull is built are copies of like elements' compounds, so a missing competing phase is likelier than usual.", "A partly filled 5f shell has several states in r²SCAN, and a calculation can end in one that is up to 0.1 eV per atom above the lowest, with another gap and another ranking of the magnetic orders. In our tests against measurement, r²SCAN bound trivalent americium too weakly, by about 0.8 eV for each Am atom, and tetravalent by 0.4. So it can make americium divalent where it really isn't.", "The ground state's moments on americium are the spins alone, without the orbital moments that spin–orbit coupling brings. In trivalent americium, the usual kind, the orbital moment cancels the spin, so americium may really have no moment.", "r²SCAN puts the filled 5f levels of americium too high and the empty ones too low, so the real gap may be much wider than r²SCAN's, as it was by 1.5 to 2 eV in our tests of three dioxides.", "r²SCAN+U can choose the wrong magnetic order, or give one to a crystal that really has none."], "caution": "Some of these results are doubtful; see the notes after them.", "structure": {"cell": {"a": 8.019, "b": 5.272, "c": 7.313, "beta": 92.31}, "sites": [["Am", "2a", 0, 0, 0], ["Mo", "2c", 0, 0, 0.5], ["P", "4i", 0.3698, 0, 0.7331], ["O", "4i", 0.2537, 0, 0.5665], ["O", "4i", 0.2934, 0, 0.9213], ["O", "8j", 0.0184, 0.2576, 0.2736]], "relaxed_in": "r²SCAN+U (U = 2.7 eV on Mo)", "starting_structure": "a guess, made by putting other elements into another crystal's structure, with its cell estimated from like compounds, by learned potentials and a fit to DFT's volumes"}, "values": {"electron_mass_mₑ": "over 50", "electron_masses_by_direction_mₑ": {"along b": "over 50", "at 8° from [10−1]": "over 50", "at 13° from [101]": "over 50"}, "electron_density_of_states_mass_mₑ": 31, "effective_density_of_conduction_states_at_300_K_per_cm3": 4.4e+21, "distance_to_the_next_conduction_band_of_its_spin_eV": 2.47, "hole_mass_mₑ": 11, "hole_masses_by_direction_mₑ": {"at 2° from a": 6.5, "along b": 14, "at 2° from the normal to the ab plane": 19}, "hole_density_of_states_mass_mₑ": 8.9, "effective_density_of_valence_states_at_300_K_per_cm3": 6.7e+20, "distance_to_the_next_valence_band_of_its_spin_eV": 0.14}, "ground_state": {"method": "r²SCAN+U", "program": "dft", "energy_above_hull_meV_per_atom": 30, "magnetic_order": "antiferromagnetic"}, "notes_on_the_results": {"notes": ["Electrons: 200 mₑ along b, 560 at 8° from [10−1] and 690 at 13° from [101], with a harmonic mean of 370. Their density-of-states mass, with all bands and valleys, is 31.2 mₑ. At the edge's own wavevector, the next band of its spin lies 2.50 eV higher. Among the states within 0.1 eV of the edge, that vertical distance falls to about 2.47 eV.", "The gap of these bands, 0.72 eV, is well under HSE06's, 1.90, but HSE06 can overstate the gaps of such compounds, so either may be the nearer.", "The magnetic cell is twice as large as the crystal's primitive cell. That folds the bands, so the next band can be the same one, brought from another wavevector.", "The remaining notes are on the crystal's structure and ground state.", "One compound that might be among its lowest competing phases, AmMo₅O₈ (structure by analogy, space group P2_1/c, with 56 atoms in its primitive cell), went uncalculated, so the energy above the hull may be too low.", "In its magnetic order, a distortion strains the crystal by up to 1.9% and shifts atoms by up to 0.05 Å, which is averaged out in the structure that is given."], "on_the_method": {"known_error": "We have no test on magnets or on bands as narrow as its electrons' and holes', whose masses depend strongly on the functional and the U, and whose real carriers often hop as small polarons."}}, "run_times": {"this_property": ["r²SCAN+U single point with band energies, 5 runs (24 atoms, 128 k-points, spin-polarised): from 1.9 min (bands at 1 k-point) to 3.6 min (bands at 204 k-points) on 16 vCPUs (Intel Xeon), summing to 13 min.", "BoltzTraP2, band interpolation and Boltzmann transport (24 atoms, 12 bands, 249 irreducible k-points): 5 s on 4 vCPUs (Intel Xeon).", "Together these used 3.4 vCPU-hours."]}}